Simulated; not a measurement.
{"formula": "Co2(SO4)3", "space_group": "P-1", "property": "electric field gradients and quadrupole couplings", "method": {"name": "r²SCAN+U (U = 2.3 eV on Co)", "program": "dft", "known_error": "In our tests on 74 crystals, none a known magnet or with a U, 83 quadrupole couplings lay typically 10% from the measured ones, but small ones can be far off, and in four salts with nearly degenerate d orbitals Fe's Mössbauer splittings were mostly 1.6 to 3 times too large."}, "notes": ["The gradients are for atoms at rest. Vzz is the tensor's principal value of largest size. A coupling is the size of eQVzz/h, for the isotope's tabulated quadrupole moment Q (Stone, IAEA, INDC(NDS)-0833, 2021). A site's number counts its element's sites in the structure's order.", "The gradients are those of the magnetic state, whose order, uneven filling of the orbitals or slight distortion can give a site a gradient or an asymmetry that the structure's symmetry forbids. Where it makes a site's atoms differ, the largest is given. An NQR line leaves out the hyperfine field of that order, which would split it.", "The remaining notes are on the crystal's structure and ground state.", "In our tests on oxides, the gap in r²SCAN with a U missed measured ones by 0.5 eV on average, and was about as often too wide as too narrow.", "r²SCAN+U can choose the wrong magnetic order, or give one to a crystal that really has none.", "With a U, an order of the d orbitals can distort a crystal far more than it really does."], "caution": "Some of these results are doubtful; see the notes after them.", "structure": {"cell": {"a": 8.097, "b": 8.165, "c": 8.714, "alpha": 62.54, "beta": 63.46, "gamma": 60.75}, "sites": [["Co", "2i", 0.1419, 0.1437, 0.0688], ["Co", "2i", 0.3524, 0.3517, 0.4528], ["S", "2i", 0.0373, 0.7463, 0.2518], ["S", "2i", 0.2463, 0.5506, 0.7441], ["S", "2i", 0.4641, 0.0337, 0.2488], ["O", "2i", 0.016, 0.7984, 0.0722], ["O", "2i", 0.1178, 0.7488, 0.7604], ["O", "2i", 0.1232, 0.8749, 0.2384], ["O", "2i", 0.1605, 0.2191, 0.6142], ["O", "2i", 0.1644, 0.5374, 0.3003], ["O", "2i", 0.1993, 0.3975, 0.9117], ["O", "2i", 0.221, 0.5392, 0.5916], ["O", "2i", 0.2657, 0.1268, 0.2198], ["O", "2i", 0.3839, 0.9801, 0.924], ["O", "2i", 0.4551, 0.5242, 0.7066], ["O", "2i", 0.4767, 0.8361, 0.3821], ["O", "2i", 0.4838, 0.1587, 0.3126]], "relaxed_in": "r²SCAN+U (U = 2.3 eV on Co)", "starting_structure": "a guess, made by putting other elements into another crystal's structure, and relaxing or resizing it with learned potentials"}, "values": {"sites": {"Co1": {"Vzz_1e21_V_per_m2": 16.8, "asymmetry": 0.11, "Vzz_axis": "towards a neighbouring O", "isotope": "59Co", "quadrupole_coupling_size_MHz": 170, "highest_NQR_line_MHz": 36.5}, "Co2": {"Vzz_1e21_V_per_m2": 19.1, "asymmetry": 0.18, "Vzz_axis": "at 28° to its shortest bond (to O)", "isotope": "59Co", "quadrupole_coupling_size_MHz": 194, "highest_NQR_line_MHz": 41.4}, "S1": {"Vzz_1e21_V_per_m2": 2.03, "asymmetry": 0.68, "isotope": "33S", "quadrupole_coupling_size_MHz": 3.41, "highest_NQR_line_MHz": 1.83}, "S2": {"Vzz_1e21_V_per_m2": 1.41, "asymmetry": 0.86, "isotope": "33S", "quadrupole_coupling_size_MHz": 2.36, "highest_NQR_line_MHz": 1.32}, "S3": {"Vzz_1e21_V_per_m2": 1.31, "asymmetry": 0.52, "isotope": "33S", "quadrupole_coupling_size_MHz": 2.19, "highest_NQR_line_MHz": 1.14}, "O1": {"Vzz_1e21_V_per_m2": 14.5, "asymmetry": 0.13, "isotope": "17O", "quadrupole_coupling_size_MHz": 9.0, "highest_NQR_line_MHz": 2.69}, "O2": {"Vzz_1e21_V_per_m2": 13.7, "asymmetry": 0.21, "isotope": "17O", "quadrupole_coupling_size_MHz": 8.49, "highest_NQR_line_MHz": 2.52}, "O3": {"Vzz_1e21_V_per_m2": 13.8, "asymmetry": 0.32, "isotope": "17O", "quadrupole_coupling_size_MHz": 8.51, "highest_NQR_line_MHz": 2.51}, "O4": {"Vzz_1e21_V_per_m2": 14.2, "asymmetry": 0.21, "isotope": "17O", "quadrupole_coupling_size_MHz": 8.76, "highest_NQR_line_MHz": 2.6}, "O5": {"Vzz_1e21_V_per_m2": 14.1, "asymmetry": 0.14, "isotope": "17O", "quadrupole_coupling_size_MHz": 8.75, "highest_NQR_line_MHz": 2.61}, "O6": {"Vzz_1e21_V_per_m2": 14.7, "asymmetry": 0.07, "isotope": "17O", "quadrupole_coupling_size_MHz": 9.08, "highest_NQR_line_MHz": 2.72}, "O7": {"Vzz_1e21_V_per_m2": 14.0, "asymmetry": 0.15, "isotope": "17O", "quadrupole_coupling_size_MHz": 8.66, "highest_NQR_line_MHz": 2.59}, "O8": {"Vzz_1e21_V_per_m2": 13.9, "asymmetry": 0.23, "isotope": "17O", "quadrupole_coupling_size_MHz": 8.63, "highest_NQR_line_MHz": 2.56}, "O9": {"Vzz_1e21_V_per_m2": 14.4, "asymmetry": 0.13, "isotope": "17O", "quadrupole_coupling_size_MHz": 8.9, "highest_NQR_line_MHz": 2.66}, "O10": {"Vzz_1e21_V_per_m2": 14.4, "asymmetry": 0.17, "isotope": "17O", "quadrupole_coupling_size_MHz": 8.89, "highest_NQR_line_MHz": 2.65}, "O11": {"Vzz_1e21_V_per_m2": 13.9, "asymmetry": 0.27, "isotope": "17O", "quadrupole_coupling_size_MHz": 8.6, "highest_NQR_line_MHz": 2.54}, "O12": {"Vzz_1e21_V_per_m2": 14.6, "asymmetry": 0.17, "isotope": "17O", "quadrupole_coupling_size_MHz": 9.02, "highest_NQR_line_MHz": 2.69}}}, "ground_state": {"method": "r²SCAN+U", "program": "dft", "energy_above_hull_meV_per_atom": 29, "magnetic_order": "antiferromagnetic", "kind_of_order_is_decided_in_this_method": false}, "notes_on_the_results": {"notes": ["By Löwdin's projections, Co1's d orbitals hold 6.79 electrons, and dxy + dx²−y² − (dxz + dyz)/2 − dz² is +0.69, with z along the axis of Vzz; Co2's d orbitals hold 6.79 electrons, and dxy + dx²−y² − (dxz + dyz)/2 − dz² is +0.68, with z along the axis of Vzz. These counts move charge from anions to cations, so they compare only between sites with like neighbours, and to about 0.03 electron. A positive imbalance makes Vzz more positive, but uneven p orbitals, which aren't counted, often outweigh it.", "Where the asymmetry is near 1, Vzz's sign and axis say little.", "The remaining notes are on the crystal's structure and ground state.", "The crystal's relaxation began in space group R-3 with 34 atoms in the primitive cell, and didn't keep that symmetry.", "The electrons with a U may settle in several states, and this is the lowest that a search found in this cell."]}, "run_times": {"this_property": ["r²SCAN+U single point with electric field gradients (34 atoms, 120 k-points, spin-polarised): 2.5 min on 16 vCPUs (AMD EPYC).", "r²SCAN+U single point (34 atoms, 120 k-points, spin-polarised): 3.5 min on 16 vCPUs (AMD EPYC).", "Together these used 97 vCPU-minutes."]}}